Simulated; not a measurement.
{"formula": "CaPd2Au5", "space_group": "Pbam", "property": "optical response and colour of a metal", "method": {"name": "r²SCAN", "program": "dft", "known_error": "In our tests on 21 metals, its reflectance near 633 nm missed the measured one by 4 percentage points in the median, but by 19 to 28 in copper, TiN and AuAl₂, and in an earlier test by 38 in VN."}, "notes": ["The spectrum is that of independent particles, without local fields or spin–orbit coupling. The free electrons' damping isn't calculated, but taken as 0.1 eV. The transitions between bands are smeared by 0.1 eV, and their lifetimes, which would smooth peaks and dips, are left out.", "A reflectance is a flat surface's at normal incidence, and the colour is that of its mirror reflection in daylight. They and ε are means over polarisations. The film is free-standing and has that mean ε, and the sunlight is AM1.5G. The sphere is far smaller than the wavelength, and a value for a range is a mean over photon energy.", "r²SCAN puts the filled d bands of Au too high, so any transitions from them begin too low, in a true metal by some tenths of an eV.", "The lowest plasmon is taken as the first energy at which ε₁ rises through zero with an ε₂ under 2, or under 5 if that zero is sharp."], "values": {"unscreened_plasma_energy_of_free_electrons_eV": 4.78, "least_unscreened_plasma_energy_over_polarisations_eV": 4.33, "polarisation_of_plasmon_and_onset": "along a", "lowest_plasmon_eV": null, "interband_onset_eV": null, "reflectance_percent": {"450 nm": 48, "550 nm": 54, "633 nm": 59, "650 nm": 59}, "permittivity_at_633_nm": {"ε1": -5.7, "ε2": 16}, "interband_ε2": {"0.5 eV": 74, "0.75 eV": 54, "1 eV": 34, "1.25 eV": 23, "1.5 eV": 20, "2 eV": 15, "3 eV": 10, "5 eV": 5.2}, "plasmonic_quality_−ε1/ε2_at_633_nm": 0.37, "colour_CIELAB": {"L*": 79, "a*": 1, "b*": 6, "C*": 6}, "sunlight_absorbed_by_an_opaque_piece_percent": 37, "daylight_through_a_10_nm_film_percent": 31, "width_of_hyperbolic_range_eV": 0.0, "absorption_of_a_small_sphere_in_water_um2_per_um3": {"400 to 700 nm": 22, "700 to 1350 nm": 5.4}, "mean_interband_ε2_from_800_to_2500_nm": 39}, "structure": {"cell": {"a": 5.832, "b": 11.689, "c": 4.148}, "sites": [["Ca", "2a", 0, 0, 0], ["Pd", "4h", 0.2416, 0.3735, 0.5], ["Au", "2c", 0, 0.5, 0], ["Au", "4g", 0.0011, 0.7507, 0], ["Au", "4h", 0.2453, 0.6285, 0.5]], "relaxed_in": "r²SCAN", "starting_structure": "a calculated one from the Alexandria database"}, "ground_state": {"method": "r²SCAN", "program": "dft", "energy_above_hull_meV_per_atom": 51, "magnetic_order": "none"}, "notes_on_the_results": {"notes": ["The free electrons' plasma energy is 4.78 eV (5.0 along a, 4.3 along b and 5.0 along c). The plasmon is given for light polarised along a, where the crystal conducts best. That polarisation's ε₁ first rises through zero at 6.37 eV, but with an ε₂ of 4.0 that is too damped to count as a plasmon. With such a loss a zero counts only if its width is under a fifth of its energy, and this one's width is more than that energy. That polarisation has no plasmon up to 24 eV.", "For light polarised along a, the ε₂ of the transitions between bands is already over 1 at 0.3 eV, the lowest energy that is looked at, so no onset is given.", "At 633 nm, depending on the polarisation, it reflects 61% along a, 57% along b and 57% along c, a contrast of 5 points by the unrounded values.", "The absorption of a small sphere of it in water has no strong, clear peak between 0.5 and 5 eV, but rises to 80 μm² per μm³ by 5 eV. The sphere's plasmon needs ε₁ near −3.5 and a small ε₂.", "From 6.38 eV to 8 eV, the highest that is looked at, ε₁ is negative for one polarisation and positive for another, and that is the widest of several such stretches. But to count as hyperbolic it has to be larger in size than ε₂ in both, and no such range is 0.05 eV wide. Within that stretch it comes nearest at 7.26 eV, where ε is 0.43 + 4.2i along a, 0.24 + 3.7i along b and −0.43 + 4.0i along c."]}, "run_times": {"this_property": ["r²SCAN single point with independent-particle optics (16 atoms, 216 k-points, 108-point k-mesh for the optics, 255 bands, k·p interpolation between the k-points): 3.1 min on 4 vCPUs (AMD EPYC)."]}}